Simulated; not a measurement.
{"material": "monolayer InSe on TiN(100)", "family": "contacts to monolayer semiconductors", "design": {"channel": "InSe", "contact": "TiN", "face": null}, "system": "monolayer InSe on TiN(100)", "channel": "InSe", "contact": "TiN", "contact_structure": "rock salt", "contact_face": "(100)", "method": "One unstrained sheet on a slab of the contact, relaxed in r²SCAN+rVV10 by our DFT code, with 0.1 eV of Gaussian smearing, from a structure that the learned potential PET-MAD had chosen and relaxed. The free sheet's HSE06 band edges, with spin–orbit shifts from r²SCAN in VASP, are placed by the electrostatic potential at the sheet's innermost atoms. The values are the cells' weighted mean.", "check_against_measurements": {"summary": "Against published spectra of 18 monolayers on clean conductors (such as those of Bruix et al.), hole barriers were 0.20 eV off (root mean square, and 0.64 at worst), and the change from one channel to another 0.13 eV off, while three monolayer transistors' electron barriers (Xing et al. and Liu et al.) were 0.16 to 0.63 eV under the calculated ones. The change from one contact to another is much less sure: in those spectra it was 0.23 eV off, no better than predicting no change (0.20), and in devices, mostly of thicker flakes that were calculated as one sheet, it was 0.34 eV off against 0.42, a gain that rests on one laboratory's series, with only 5 of 14 large calculated changes measured at half their size or more. One more measured contact gave no result, as its relaxation didn't settle. A later comparison, with one spectrum each of MoSSe, WSSe, PtTe₂, phosphorene, arsenene and PbI₂ (such as that of Sakano et al.), was worse: their hole barriers were 0.38 eV off (0.73 for phosphorene), and a change of channel 0.41 eV, against 0.73 for predicting none. Beyond those, only the dichalcogenides of Mo and W, PtSe₂, InSe and GaSe were compared. The other properties, the metallic compounds and most of the other contacts weren't.", "properties": {"electron barrier": {"bar": "missed, with an error of 0.23 eV in a change of contact in spectra, against 0.20 for predicting no change, though it met the bar in devices and, over all the spectra, for a change of channel", "least_change_taken_as_resolved": "0.45 eV"}, "hole barrier": {"bar": "missed, with an error of 0.23 eV in a change of contact in spectra, against 0.20 for predicting no change, though it met the bar in devices and, over all the spectra, for a change of channel", "least_change_taken_as_resolved": "0.45 eV"}}, "failed": {"a barrier's change between two contacts, against spectra": "an error in a change of 0.23 eV, against a bar of 0.40 and 0.20 for predicting no change, though it beat that against devices"}}, "limits": "This is an ideal, clean and static contact to an undoped sheet, unlike a metal that is evaporated straight onto one. The free sheet's edges are moved rigidly, which leaves out the contact's screening of the gap and the mixing of their states. Barriers read from transistors can be far lower. Only pure Fe, Co and Ni have spin, and no charge density wave is looked for, though a contact's free top layer can relax into one. The sheet can shift one thin slab's work function by up to about 0.3 eV.", "caution": "Some of these results are doubtful; see the notes after them.", "definitions": "The electron barrier is the sheet's conduction edge less the Fermi level, and the hole barrier the Fermi level less its valence edge. The spacing is between the two facing planes of atoms. The work of separation parts the two without letting either relax.", "free_sheet": {"structure": "GaSe type", "lattice_A": [4.007, 4.007], "ionisation_energy_eV": 6.473, "electron_affinity_eV": 4.061}, "values": {"electron_barrier_eV": -0.126, "hole_barrier_eV": 2.538, "work_function_of_slab_underside_eV": 2.859, "vacuum_level_change_on_adding_sheet_eV": 1.167, "rigid_work_of_separation_J_per_m2": 0.553, "spacing_between_outer_planes_A": 3.034}, "cells": [{"contact_thickness": "5 planes", "contact_strains": [0.0435, -0.0401], "area_A2": 125.15, "weight": 0.5, "values": {"electron_barrier_eV": -0.123, "hole_barrier_eV": 2.535, "work_function_of_slab_underside_eV": 2.841, "vacuum_level_change_on_adding_sheet_eV": 1.19, "rigid_work_of_separation_J_per_m2": 0.566, "spacing_between_outer_planes_A": 3.019}, "largest_force_eV_per_A": 0.015, "structure_from_learned_potential": {"cell_A": [[0.0, 6.941, 0.0], [-18.032, -3.47, 0.0], [0.0, 0.0, 31.069]], "symbols": ["In", "In", "Se", "Se", "In", "In", "Se", "Se", "In", "In", "Se", "Se", "In", "In", "Se", "Se", "In", "In", "Se", "Se", "In", "In", "Se", "Se", "In", "In", "Se", "Se", "In", "In", "Se", "Se", "In", "In", "Se", "Se", "Ti", "Ti", "Ti", "Ti", "Ti", "Ti", "Ti", "Ti", "Ti", "Ti", "Ti", "Ti", "Ti", "Ti", "N", "N", "N", "N", "N", "N", "N", "N", "N", "N", "N", "N", "N", "N", "Ti", "Ti", "Ti", "Ti", "Ti", "Ti", "Ti", "Ti", "Ti", "Ti", "Ti", "Ti", "Ti", "Ti", "N", "N", "N", "N", "N", "N", "N", "N", "N", "N", "N", "N", "N", "N", "Ti", "Ti", "Ti", "Ti", "Ti", "Ti", "Ti", "Ti", "Ti", "Ti", "Ti", "Ti", "Ti", "Ti", "N", "N", "N", "N", "N", "N", "N", "N", "N", "N", "N", "N", "N", "N", "Ti", "Ti", "Ti", "Ti", "Ti", "Ti", "Ti", "Ti", "Ti", "Ti", "Ti", "Ti", "Ti", "Ti", "N", "N", "N", "N", "N", "N", "N", "N", "N", "N", "N", "N", "N", "N", "Ti", "Ti", "Ti", "Ti", "Ti", "Ti", "Ti", "Ti", "Ti", "Ti", "Ti", "Ti", "Ti", "Ti", "N", "N", "N", "N", "N", "N", "N", "N", "N", "N", "N", "N", "N", "N"], "positions_A": [[-25.79, 4.128, 22.776], [-25.804, 4.108, 19.977], [-25.802, 6.433, 24.057], [-25.813, 6.364, 18.559], [-21.812, 4.091, 22.772], [-21.847, 4.055, 19.964], [-21.827, 6.418, 24.024], [-21.821, 6.384, 18.695], [-23.825, 7.591, 22.748], [-23.857, 7.562, 19.929], [-23.809, 9.884, 24.056], [-23.87, 9.886, 18.591], [-17.805, 4.109, 22.78], [-17.805, 4.1, 19.97], [-17.778, 6.424, 24.054], [-17.806, 6.442, 18.685], [-19.798, 7.583, 22.805], [-19.812, 7.561, 20.016], [-19.803, 9.902, 24.069], [-19.83, 9.836, 18.657], [-13.753, 4.127, 22.777], [-13.72, 4.144, 19.971], [-13.757, 6.439, 24.051], [-13.702, 6.434, 18.6], [-15.768, 7.567, 22.771], [-15.734, 7.57, 19.956], [-15.775, 9.898, 24.018], [-15.743, 9.92, 18.694], [-9.758, 4.103, 22.752], [-9.747, 4.093, 19.935], [-9.774, 6.425, 24.01], [-9.74, 6.422, 18.652], [-11.772, 7.605, 22.752], [-11.741, 7.622, 19.932], [-11.757, 9.902, 24.048], [-11.747, 9.955, 18.578], [-2.564, 5.466, 15.46], [-1.282, 2.726, 15.449], [-0.002, -0.002, 15.442], [-5.144, 3.964, 15.448], [-3.859, 1.253, 15.448], [-7.724, 2.496, 15.504], [-6.429, -0.256, 15.491], [-11.599, 3.692, 15.49], [-10.304, 0.976, 15.454], [-9.018, -1.723, 15.458], [-14.173, 2.227, 15.449], [-12.894, -0.504, 15.48], [-16.751, 0.736, 15.445], [-15.458, -1.994, 15.446], [-17.382, -1.374, 15.574], [-16.104, 2.848, 15.555], [-14.824, 0.129, 15.579], [-1.925, 0.646, 15.583], [-0.637, 4.841, 15.591], [-4.487, -0.861, 15.584], [-3.204, 3.364, 15.568], [-8.362, 0.378, 15.602], [-7.077, 4.601, 15.602], [-5.785, 1.874, 15.598], [-10.956, -1.12, 15.592], [-9.659, 3.103, 15.591], [-13.529, 4.326, 15.602], [-12.239, 1.591, 15.594], [-1.932, 0.62, 13.433], [-0.644, 4.834, 13.433], [-17.388, -1.363, 13.433], [-4.508, -0.868, 13.433], [-3.22, 3.346, 13.433], [-7.084, 4.586, 13.433], [-5.796, 1.859, 13.433], [-10.948, -1.115, 13.433], [-9.66, 3.098, 13.433], [-8.372, 0.372, 13.433], [-13.524, 4.338, 13.433], [-12.236, 1.611, 13.433], [-16.1, 2.851, 13.433], [-14.812, 0.124, 13.433], [-16.744, 0.744, 13.442], [-15.456, -1.983, 13.442], [-14.168, 2.231, 13.442], [-1.288, 2.727, 13.442], [0.0, 0.0, 13.442], [-3.864, 1.239, 13.442], [-2.576, 5.453, 13.442], [-7.728, 2.479, 13.442], [-6.44, -0.248, 13.442], [-5.152, 3.966, 13.442], [-10.304, 0.992, 13.442], [-9.016, -1.735, 13.442], [-12.88, -0.496, 13.442], [-11.592, 3.718, 13.442], [-1.288, 2.727, 11.316], [0.0, 0.0, 11.316], [-16.744, 0.744, 11.316], [-3.864, 1.239, 11.316], [-2.576, 5.453, 11.316], [-6.44, -0.248, 11.316], [-5.152, 3.966, 11.316], [-10.304, 0.992, 11.316], [-9.016, -1.735, 11.316], [-7.728, 2.479, 11.316], [-12.88, -0.496, 11.316], [-11.592, 3.718, 11.316], [-15.456, -1.983, 11.316], [-14.168, 2.231, 11.316], [-16.1, 2.851, 11.31], [-14.812, 0.124, 11.31], [-13.524, 4.338, 11.31], [-0.644, 4.834, 11.31], [-17.388, -1.363, 11.31], [-3.22, 3.346, 11.31], [-1.932, 0.62, 11.31], [-7.084, 4.586, 11.31], [-5.796, 1.859, 11.31], [-4.508, -0.868, 11.31], [-9.66, 3.098, 11.31], [-8.372, 0.372, 11.31], [-12.236, 1.611, 11.31], [-10.948, -1.115, 11.31], [-0.644, 4.834, 9.196], [-17.388, -1.363, 9.196], [-16.1, 2.851, 9.196], [-3.22, 3.346, 9.196], [-1.932, 0.62, 9.196], [-5.796, 1.859, 9.196], [-4.508, -0.868, 9.196], [-9.66, 3.098, 9.196], [-8.372, 0.372, 9.196], [-7.084, 4.586, 9.196], [-12.236, 1.611, 9.196], [-10.948, -1.115, 9.196], [-14.812, 0.124, 9.196], [-13.524, 4.338, 9.196], [-15.456, -1.983, 9.186], [-14.168, 2.231, 9.186], [-12.88, -0.496, 9.186], [0.0, 0.0, 9.186], [-16.744, 0.744, 9.186], [-2.576, 5.453, 9.186], [-1.288, 2.727, 9.186], [-6.44, -0.248, 9.186], [-5.152, 3.966, 9.186], [-3.864, 1.239, 9.186], [-9.016, -1.735, 9.186], [-7.728, 2.479, 9.186], [-11.592, 3.718, 9.186], [-10.304, 0.992, 9.186], [0.0, 6.941, 7.191], [-16.744, 0.744, 7.191], [-15.456, -1.983, 7.191], [-2.576, 5.453, 7.191], [-1.288, 2.727, 7.191], [-5.152, 3.966, 7.191], [-3.864, 1.239, 7.191], [-9.016, 5.205, 7.191], [-7.728, 2.479, 7.191], [-6.44, -0.248, 7.191], [-11.592, 3.718, 7.191], [-10.304, 0.992, 7.191], [-14.168, 2.231, 7.191], [-12.88, -0.496, 7.191], [-14.812, 0.124, 7.0], [-13.524, -2.603, 7.0], [-12.236, 1.611, 7.0], [-17.388, -1.363, 7.0], [-16.1, 2.851, 7.0], [-1.932, 0.62, 7.0], [-0.644, 4.834, 7.0], [-5.796, 1.859, 7.0], [-4.508, -0.868, 7.0], [-3.22, 3.346, 7.0], [-8.372, 0.372, 7.0], [-7.084, 4.586, 7.0], [-10.948, -1.115, 7.0], [-9.66, 3.098, 7.0]]}, "structure_after_dft": {"cell_A": [[0.0, 6.941, 0.0], [-18.032, -3.47, 0.0], [0.0, 0.0, 31.069]], "symbols": ["In", "In", "Se", "Se", "In", "In", "Se", "Se", "In", "In", "Se", "Se", "In", "In", "Se", "Se", "In", "In", "Se", "Se", "In", "In", "Se", "Se", "In", "In", "Se", "Se", "In", "In", "Se", "Se", "In", "In", "Se", "Se", "Ti", "Ti", "Ti", "Ti", "Ti", "Ti", "Ti", "Ti", "Ti", "Ti", "Ti", "Ti", "Ti", "Ti", "N", "N", "N", "N", "N", "N", "N", "N", "N", "N", "N", "N", "N", "N", "Ti", "Ti", "Ti", "Ti", "Ti", "Ti", "Ti", "Ti", "Ti", "Ti", "Ti", "Ti", "Ti", "Ti", "N", "N", "N", "N", "N", "N", "N", "N", "N", "N", "N", "N", "N", "N", "Ti", "Ti", "Ti", "Ti", "Ti", "Ti", "Ti", "Ti", "Ti", "Ti", "Ti", "Ti", "Ti", "Ti", "N", "N", "N", "N", "N", "N", "N", "N", "N", "N", "N", "N", "N", "N", "Ti", "Ti", "Ti", "Ti", "Ti", "Ti", "Ti", "Ti", "Ti", "Ti", "Ti", "Ti", "Ti", "Ti", "N", "N", "N", "N", "N", "N", "N", "N", "N", "N", "N", "N", "N", "N", "Ti", "Ti", "Ti", "Ti", "Ti", "Ti", "Ti", "Ti", "Ti", "Ti", "Ti", "Ti", "Ti", "Ti", "N", "N", "N", "N", "N", "N", "N", "N", "N", "N", "N", "N", "N", "N"], "positions_A": [[-25.804, 4.11, 22.658], [-25.792, 4.106, 19.88], [-25.823, 6.419, 23.922], [-25.804, 6.353, 18.478], [-21.821, 4.07, 22.657], [-21.839, 4.023, 19.864], [-21.842, 6.4, 23.902], [-21.809, 6.356, 18.622], [-23.837, 7.572, 22.622], [-23.847, 7.55, 19.822], [-23.825, 9.864, 23.931], [-23.87, 9.874, 18.507], [-17.82, 4.1, 22.662], [-17.818, 4.113, 19.865], [-17.785, 6.411, 23.939], [-17.804, 6.46, 18.595], [-19.806, 7.567, 22.704], [-19.81, 7.55, 19.929], [-19.814, 9.887, 23.955], [-19.826, 9.81, 18.56], [-13.753, 4.13, 22.675], [-13.69, 4.191, 19.894], [-13.767, 6.439, 23.944], [-13.69, 6.46, 18.518], [-15.777, 7.557, 22.656], [-15.726, 7.586, 19.858], [-15.78, 9.894, 23.888], [-15.721, 9.953, 18.657], [-9.776, 4.098, 22.62], [-9.73, 4.112, 19.822], [-9.787, 6.415, 23.886], [-9.731, 6.442, 18.553], [-11.786, 7.597, 22.628], [-11.723, 7.662, 19.824], [-11.76, 9.892, 23.931], [-11.75, 9.997, 18.486], [-2.562, 5.475, 15.485], [-1.278, 2.732, 15.471], [-0.002, -0.002, 15.462], [-5.142, 3.964, 15.468], [-3.859, 1.26, 15.47], [-7.727, 2.496, 15.518], [-6.426, -0.253, 15.509], [-11.6, 3.692, 15.51], [-10.303, 0.976, 15.475], [-9.021, -1.72, 15.481], [-14.177, 2.232, 15.468], [-12.897, -0.502, 15.502], [-16.751, 0.735, 15.467], [-15.459, -1.996, 15.463], [-17.384, -1.382, 15.571], [-16.11, 2.842, 15.556], [-14.832, 0.125, 15.578], [-1.928, 0.644, 15.582], [-0.639, 4.835, 15.594], [-4.489, -0.863, 15.583], [-3.207, 3.362, 15.563], [-8.367, 0.374, 15.592], [-7.078, 4.597, 15.596], [-5.785, 1.871, 15.604], [-10.958, -1.123, 15.585], [-9.664, 3.098, 15.594], [-13.538, 4.322, 15.602], [-12.245, 1.589, 15.589], [-1.932, 0.62, 13.459], [-0.644, 4.834, 13.459], [-17.388, -1.363, 13.459], [-4.508, -0.868, 13.459], [-3.22, 3.346, 13.459], [-7.084, 4.586, 13.459], [-5.796, 1.859, 13.459], [-10.948, -1.115, 13.459], [-9.66, 3.098, 13.459], [-8.372, 0.372, 13.459], [-13.524, 4.338, 13.459], [-12.236, 1.611, 13.459], [-16.1, 2.851, 13.459], [-14.812, 0.124, 13.459], [-16.744, 0.744, 13.458], [-15.456, -1.983, 13.458], [-14.168, 2.231, 13.458], [-1.288, 2.727, 13.458], [0.0, 0.0, 13.458], [-3.864, 1.239, 13.458], [-2.576, 5.453, 13.458], [-7.728, 2.479, 13.458], [-6.44, -0.248, 13.458], [-5.152, 3.966, 13.458], [-10.304, 0.992, 13.458], [-9.016, -1.735, 13.458], [-12.88, -0.496, 13.458], [-11.592, 3.718, 13.458], [-1.288, 2.727, 11.332], [0.0, 0.0, 11.332], [-16.744, 0.744, 11.332], [-3.864, 1.239, 11.332], [-2.576, 5.453, 11.332], [-6.44, -0.248, 11.332], [-5.152, 3.966, 11.332], [-10.304, 0.992, 11.332], [-9.016, -1.735, 11.332], [-7.728, 2.479, 11.332], [-12.88, -0.496, 11.332], [-11.592, 3.718, 11.332], [-15.456, -1.983, 11.332], [-14.168, 2.231, 11.332], [-16.1, 2.851, 11.336], [-14.812, 0.124, 11.336], [-13.524, 4.338, 11.336], [-0.644, 4.834, 11.336], [-17.388, -1.363, 11.336], [-3.22, 3.346, 11.336], [-1.932, 0.62, 11.336], [-7.084, 4.586, 11.336], [-5.796, 1.859, 11.336], [-4.508, -0.868, 11.336], [-9.66, 3.098, 11.336], [-8.372, 0.372, 11.336], [-12.236, 1.611, 11.336], [-10.948, -1.115, 11.336], [-0.644, 4.834, 9.22], [-17.388, -1.363, 9.22], [-16.1, 2.851, 9.22], [-3.22, 3.346, 9.22], [-1.932, 0.62, 9.22], [-5.796, 1.859, 9.22], [-4.508, -0.868, 9.22], [-9.66, 3.098, 9.22], [-8.372, 0.372, 9.22], [-7.084, 4.586, 9.22], [-12.236, 1.611, 9.22], [-10.948, -1.115, 9.22], [-14.812, 0.124, 9.22], [-13.524, 4.338, 9.22], [-15.456, -1.983, 9.22], [-14.168, 2.231, 9.22], [-12.88, -0.496, 9.22], [0.0, 0.0, 9.22], [-16.744, 0.744, 9.22], [-2.576, 5.453, 9.22], [-1.288, 2.727, 9.22], [-6.44, -0.248, 9.22], [-5.152, 3.966, 9.22], [-3.864, 1.239, 9.22], [-9.016, -1.735, 9.22], [-7.728, 2.479, 9.22], [-11.592, 3.718, 9.22], [-10.304, 0.992, 9.22], [0.0, 6.941, 7.22], [-16.744, 0.744, 7.22], [-15.456, -1.983, 7.22], [-2.576, 5.453, 7.22], [-1.288, 2.727, 7.22], [-5.152, 3.966, 7.22], [-3.864, 1.239, 7.22], [-9.016, 5.205, 7.22], [-7.728, 2.479, 7.22], [-6.44, -0.248, 7.22], [-11.592, 3.718, 7.22], [-10.304, 0.992, 7.22], [-14.168, 2.231, 7.22], [-12.88, -0.496, 7.22], [-14.812, 0.124, 7.047], [-13.524, -2.603, 7.047], [-12.236, 1.611, 7.047], [-17.388, -1.363, 7.047], [-16.1, 2.851, 7.047], [-1.932, 0.62, 7.047], [-0.644, 4.834, 7.047], [-5.796, 1.859, 7.047], [-4.508, -0.868, 7.047], [-3.22, 3.346, 7.047], [-8.372, 0.372, 7.047], [-7.084, 4.586, 7.047], [-10.948, -1.115, 7.047], [-9.66, 3.098, 7.047]]}}, {"contact_thickness": "6 planes", "contact_strains": [0.0435, -0.0401], "area_A2": 125.15, "weight": 0.5, "values": {"electron_barrier_eV": -0.129, "hole_barrier_eV": 2.541, "work_function_of_slab_underside_eV": 2.878, "vacuum_level_change_on_adding_sheet_eV": 1.145, "rigid_work_of_separation_J_per_m2": 0.54, "spacing_between_outer_planes_A": 3.048}, "largest_force_eV_per_A": 0.021, "structure_from_learned_potential": {"cell_A": [[0.0, 6.941, 0.0], [-18.032, -3.47, 0.0], [0.0, 0.0, 33.204]], "symbols": ["In", "In", "Se", "Se", "In", "In", "Se", "Se", "In", "In", "Se", "Se", "In", "In", "Se", "Se", "In", "In", "Se", "Se", "In", "In", "Se", "Se", "In", "In", "Se", "Se", "In", "In", "Se", "Se", "In", "In", "Se", "Se", "Ti", "Ti", "Ti", "Ti", "Ti", "Ti", "Ti", "Ti", "Ti", "Ti", "Ti", "Ti", "Ti", "Ti", "N", "N", "N", "N", "N", "N", "N", "N", "N", "N", "N", "N", "N", "N", "Ti", "Ti", "Ti", "Ti", "Ti", "Ti", "Ti", "Ti", "Ti", "Ti", "Ti", "Ti", "Ti", "Ti", "N", "N", "N", "N", "N", "N", "N", "N", "N", "N", "N", "N", "N", "N", "Ti", "Ti", "Ti", "Ti", "Ti", "Ti", "Ti", "Ti", "Ti", "Ti", "Ti", "Ti", "Ti", "Ti", "N", "N", "N", "N", "N", "N", "N", "N", "N", "N", "N", "N", "N", "N", "Ti", "Ti", "Ti", "Ti", "Ti", "Ti", "Ti", "Ti", "Ti", "Ti", "Ti", "Ti", "Ti", "Ti", "N", "N", "N", "N", "N", "N", "N", "N", "N", "N", "N", "N", "N", "N", "Ti", "Ti", "Ti", "Ti", "Ti", "Ti", "Ti", "Ti", "Ti", "Ti", "Ti", "Ti", "Ti", "Ti", "N", "N", "N", "N", "N", "N", "N", "N", "N", "N", "N", "N", "N", "N", "Ti", "Ti", "Ti", "Ti", "Ti", "Ti", "Ti", "Ti", "Ti", "Ti", "Ti", "Ti", "Ti", "Ti", "N", "N", "N", "N", "N", "N", "N", "N", "N", "N", "N", "N", "N", "N"], "positions_A": [[-25.792, 4.129, 24.908], [-25.805, 4.106, 22.109], [-25.806, 6.433, 26.189], [-25.816, 6.362, 20.69], [-21.816, 4.088, 24.905], [-21.852, 4.049, 22.097], [-21.833, 6.416, 26.155], [-21.824, 6.379, 20.83], [-23.83, 7.592, 24.878], [-23.861, 7.558, 22.06], [-23.814, 9.882, 26.19], [-23.873, 9.882, 20.722], [-17.81, 4.108, 24.913], [-17.81, 4.097, 22.103], [-17.779, 6.423, 26.187], [-17.809, 6.44, 20.82], [-19.801, 7.582, 24.941], [-19.816, 7.557, 22.152], [-19.807, 9.902, 26.204], [-19.835, 9.831, 20.791], [-13.753, 4.129, 24.908], [-13.719, 4.147, 22.103], [-13.758, 6.441, 26.183], [-13.703, 6.436, 20.732], [-15.77, 7.566, 24.902], [-15.736, 7.57, 22.088], [-15.776, 9.899, 26.146], [-15.744, 9.921, 20.83], [-9.76, 4.103, 24.882], [-9.748, 4.093, 22.065], [-9.777, 6.426, 26.138], [-9.741, 6.422, 20.783], [-11.774, 7.607, 24.88], [-11.742, 7.624, 22.061], [-11.758, 9.902, 26.179], [-11.749, 9.957, 20.708], [-2.564, 5.466, 17.589], [-1.282, 2.726, 17.579], [-0.002, -0.002, 17.572], [-5.144, 3.964, 17.578], [-3.859, 1.253, 17.578], [-7.724, 2.496, 17.632], [-6.428, -0.257, 17.62], [-11.599, 3.692, 17.618], [-10.304, 0.975, 17.583], [-9.019, -1.723, 17.587], [-14.174, 2.227, 17.578], [-12.894, -0.504, 17.609], [-16.75, 0.736, 17.575], [-15.459, -1.994, 17.576], [-17.381, -1.373, 17.707], [-16.104, 2.848, 17.688], [-14.824, 0.129, 17.711], [-1.925, 0.647, 17.716], [-0.636, 4.841, 17.723], [-4.487, -0.86, 17.716], [-3.204, 3.364, 17.702], [-8.361, 0.377, 17.733], [-7.077, 4.602, 17.733], [-5.785, 1.875, 17.73], [-10.956, -1.12, 17.724], [-9.659, 3.103, 17.723], [-13.529, 4.326, 17.733], [-12.239, 1.591, 17.726], [-1.932, 0.62, 15.558], [-0.644, 4.834, 15.558], [-17.388, -1.363, 15.558], [-4.508, -0.868, 15.558], [-3.22, 3.346, 15.558], [-7.084, 4.586, 15.558], [-5.796, 1.859, 15.558], [-10.948, -1.115, 15.558], [-9.66, 3.098, 15.558], [-8.372, 0.372, 15.558], [-13.524, 4.338, 15.558], [-12.236, 1.611, 15.558], [-16.1, 2.851, 15.558], [-14.812, 0.124, 15.558], [-16.744, 0.744, 15.58], [-15.456, -1.983, 15.58], [-14.168, 2.231, 15.58], [-1.288, 2.727, 15.58], [0.0, 0.0, 15.58], [-3.864, 1.239, 15.58], [-2.576, 5.453, 15.58], [-7.728, 2.479, 15.58], [-6.44, -0.248, 15.58], [-5.152, 3.966, 15.58], [-10.304, 0.992, 15.58], [-9.016, -1.735, 15.58], [-12.88, -0.496, 15.58], [-11.592, 3.718, 15.58], [-1.288, 2.727, 13.478], [0.0, 0.0, 13.478], [-16.744, 0.744, 13.478], [-3.864, 1.239, 13.478], [-2.576, 5.453, 13.478], [-6.44, -0.248, 13.478], [-5.152, 3.966, 13.478], [-10.304, 0.992, 13.478], [-9.016, -1.735, 13.478], [-7.728, 2.479, 13.478], [-12.88, -0.496, 13.478], [-11.592, 3.718, 13.478], [-15.456, -1.983, 13.478], [-14.168, 2.231, 13.478], [-16.1, 2.851, 13.417], [-14.812, 0.124, 13.417], [-13.524, 4.338, 13.417], [-0.644, 4.834, 13.417], [-17.388, -1.363, 13.417], [-3.22, 3.346, 13.417], [-1.932, 0.62, 13.417], [-7.084, 4.586, 13.417], [-5.796, 1.859, 13.417], [-4.508, -0.868, 13.417], [-9.66, 3.098, 13.417], [-8.372, 0.372, 13.417], [-12.236, 1.611, 13.417], [-10.948, -1.115, 13.417], [-0.644, 4.834, 11.284], [-17.388, -1.363, 11.284], [-16.1, 2.851, 11.284], [-3.22, 3.346, 11.284], [-1.932, 0.62, 11.284], [-5.796, 1.859, 11.284], [-4.508, -0.868, 11.284], [-9.66, 3.098, 11.284], [-8.372, 0.372, 11.284], [-7.084, 4.586, 11.284], [-12.236, 1.611, 11.284], [-10.948, -1.115, 11.284], [-14.812, 0.124, 11.284], [-13.524, 4.338, 11.284], [-15.456, -1.983, 11.336], [-14.168, 2.231, 11.336], [-12.88, -0.496, 11.336], [0.0, 0.0, 11.336], [-16.744, 0.744, 11.336], [-2.576, 5.453, 11.336], [-1.288, 2.727, 11.336], [-6.44, -0.248, 11.336], [-5.152, 3.966, 11.336], [-3.864, 1.239, 11.336], [-9.016, -1.735, 11.336], [-7.728, 2.479, 11.336], [-11.592, 3.718, 11.336], [-10.304, 0.992, 11.336], [0.0, 6.941, 9.202], [-16.744, 0.744, 9.202], [-15.456, -1.983, 9.202], [-2.576, 5.453, 9.202], [-1.288, 2.727, 9.202], [-5.152, 3.966, 9.202], [-3.864, 1.239, 9.202], [-9.016, 5.205, 9.202], [-7.728, 2.479, 9.202], [-6.44, -0.248, 9.202], [-11.592, 3.718, 9.202], [-10.304, 0.992, 9.202], [-14.168, 2.231, 9.202], [-12.88, -0.496, 9.202], [-14.812, 0.124, 9.18], [-13.524, -2.603, 9.18], [-12.236, 1.611, 9.18], [-17.388, -1.363, 9.18], [-16.1, 2.851, 9.18], [-1.932, 0.62, 9.18], [-0.644, 4.834, 9.18], [-5.796, 1.859, 9.18], [-4.508, -0.868, 9.18], [-3.22, 3.346, 9.18], [-8.372, 0.372, 9.18], [-7.084, 4.586, 9.18], [-10.948, -1.115, 9.18], [-9.66, 3.098, 9.18], [-17.388, -1.363, 7.193], [-16.1, 2.851, 7.193], [-14.812, 0.124, 7.193], [-1.932, 0.62, 7.193], [-0.644, 4.834, 7.193], [-4.508, -0.868, 7.193], [-3.22, 3.346, 7.193], [-8.372, 0.372, 7.193], [-7.084, 4.586, 7.193], [-5.796, 1.859, 7.193], [-10.948, -1.115, 7.193], [-9.66, 3.098, 7.193], [-13.524, -2.603, 7.193], [-12.236, 1.611, 7.193], [-14.168, 2.231, 7.0], [-12.88, -0.496, 7.0], [-11.592, 3.718, 7.0], [-16.744, 0.744, 7.0], [-15.456, -1.983, 7.0], [-1.288, 2.727, 7.0], [0.0, 0.0, 7.0], [-5.152, 3.966, 7.0], [-3.864, 1.239, 7.0], [-2.576, 5.453, 7.0], [-7.728, 2.479, 7.0], [-6.44, -0.248, 7.0], [-10.304, 0.992, 7.0], [-9.016, -1.735, 7.0]]}, "structure_after_dft": {"cell_A": [[0.0, 6.941, 0.0], [-18.032, -3.47, 0.0], [0.0, 0.0, 33.204]], "symbols": ["In", "In", "Se", "Se", "In", "In", "Se", "Se", "In", "In", "Se", "Se", "In", "In", "Se", "Se", "In", "In", "Se", "Se", "In", "In", "Se", "Se", "In", "In", "Se", "Se", "In", "In", "Se", "Se", "In", "In", "Se", "Se", "Ti", "Ti", "Ti", "Ti", "Ti", "Ti", "Ti", "Ti", "Ti", "Ti", "Ti", "Ti", "Ti", "Ti", "N", "N", "N", "N", "N", "N", "N", "N", "N", "N", "N", "N", "N", "N", "Ti", "Ti", "Ti", "Ti", "Ti", "Ti", "Ti", "Ti", "Ti", "Ti", "Ti", "Ti", "Ti", "Ti", "N", "N", "N", "N", "N", "N", "N", "N", "N", "N", "N", "N", "N", "N", "Ti", "Ti", "Ti", "Ti", "Ti", "Ti", "Ti", "Ti", "Ti", "Ti", "Ti", "Ti", "Ti", "Ti", "N", "N", "N", "N", "N", "N", "N", "N", "N", "N", "N", "N", "N", "N", "Ti", "Ti", "Ti", "Ti", "Ti", "Ti", "Ti", "Ti", "Ti", "Ti", "Ti", "Ti", "Ti", "Ti", "N", "N", "N", "N", "N", "N", "N", "N", "N", "N", "N", "N", "N", "N", "Ti", "Ti", "Ti", "Ti", "Ti", "Ti", "Ti", "Ti", "Ti", "Ti", "Ti", "Ti", "Ti", "Ti", "N", "N", "N", "N", "N", "N", "N", "N", "N", "N", "N", "N", "N", "N", "Ti", "Ti", "Ti", "Ti", "Ti", "Ti", "Ti", "Ti", "Ti", "Ti", "Ti", "Ti", "Ti", "Ti", "N", "N", "N", "N", "N", "N", "N", "N", "N", "N", "N", "N", "N", "N"], "positions_A": [[-25.811, 4.107, 24.79], [-25.789, 4.109, 22.012], [-25.83, 6.416, 26.056], [-25.801, 6.358, 20.613], [-21.826, 4.065, 24.794], [-21.835, 4.027, 22.002], [-21.849, 6.396, 26.035], [-21.804, 6.359, 20.761], [-23.845, 7.569, 24.757], [-23.842, 7.553, 21.959], [-23.833, 9.861, 26.064], [-23.863, 9.875, 20.646], [-17.825, 4.097, 24.802], [-17.814, 4.118, 22.007], [-17.793, 6.407, 26.08], [-17.799, 6.461, 20.736], [-19.812, 7.564, 24.84], [-19.805, 7.555, 22.065], [-19.821, 9.884, 26.092], [-19.82, 9.817, 20.702], [-13.76, 4.126, 24.812], [-13.69, 4.191, 22.03], [-13.774, 6.434, 26.083], [-13.694, 6.462, 20.66], [-15.785, 7.552, 24.796], [-15.725, 7.59, 22.0], [-15.787, 9.889, 26.029], [-15.723, 9.953, 20.795], [-9.785, 4.092, 24.754], [-9.726, 4.114, 21.957], [-9.794, 6.411, 26.018], [-9.733, 6.444, 20.691], [-11.796, 7.593, 24.765], [-11.723, 7.663, 21.963], [-11.768, 9.887, 26.068], [-11.749, 9.994, 20.626], [-2.564, 5.47, 17.589], [-1.28, 2.731, 17.577], [-0.002, -0.002, 17.568], [-5.142, 3.966, 17.574], [-3.859, 1.258, 17.575], [-7.726, 2.493, 17.619], [-6.428, -0.252, 17.611], [-11.6, 3.696, 17.612], [-10.303, 0.979, 17.58], [-9.02, -1.722, 17.585], [-14.176, 2.231, 17.573], [-12.896, -0.501, 17.604], [-16.751, 0.737, 17.573], [-15.46, -1.995, 17.569], [-17.384, -1.381, 17.689], [-16.109, 2.842, 17.675], [-14.83, 0.125, 17.696], [-1.928, 0.644, 17.699], [-0.64, 4.835, 17.712], [-4.49, -0.864, 17.7], [-3.207, 3.362, 17.681], [-8.367, 0.375, 17.709], [-7.078, 4.597, 17.712], [-5.785, 1.87, 17.72], [-10.958, -1.124, 17.702], [-9.664, 3.097, 17.711], [-13.537, 4.324, 17.718], [-12.245, 1.59, 17.706], [-1.932, 0.62, 15.559], [-0.644, 4.834, 15.559], [-17.388, -1.363, 15.559], [-4.508, -0.868, 15.559], [-3.22, 3.346, 15.559], [-7.084, 4.586, 15.559], [-5.796, 1.859, 15.559], [-10.948, -1.115, 15.559], [-9.66, 3.098, 15.559], [-8.372, 0.372, 15.559], [-13.524, 4.338, 15.559], [-12.236, 1.611, 15.559], [-16.1, 2.851, 15.559], [-14.812, 0.124, 15.559], [-16.744, 0.744, 15.592], [-15.456, -1.983, 15.592], [-14.168, 2.231, 15.592], [-1.288, 2.727, 15.592], [0.0, 0.0, 15.592], [-3.864, 1.239, 15.592], [-2.576, 5.453, 15.592], [-7.728, 2.479, 15.592], [-6.44, -0.248, 15.592], [-5.152, 3.966, 15.592], [-10.304, 0.992, 15.592], [-9.016, -1.735, 15.592], [-12.88, -0.496, 15.592], [-11.592, 3.718, 15.592], [-1.288, 2.727, 13.489], [0.0, 0.0, 13.489], [-16.744, 0.744, 13.489], [-3.864, 1.239, 13.489], [-2.576, 5.453, 13.489], [-6.44, -0.248, 13.489], [-5.152, 3.966, 13.489], [-10.304, 0.992, 13.489], [-9.016, -1.735, 13.489], [-7.728, 2.479, 13.489], [-12.88, -0.496, 13.489], [-11.592, 3.718, 13.489], [-15.456, -1.983, 13.489], [-14.168, 2.231, 13.489], [-16.1, 2.851, 13.435], [-14.812, 0.124, 13.435], [-13.524, 4.338, 13.435], [-0.644, 4.834, 13.435], [-17.388, -1.363, 13.435], [-3.22, 3.346, 13.435], [-1.932, 0.62, 13.435], [-7.084, 4.586, 13.435], [-5.796, 1.859, 13.435], [-4.508, -0.868, 13.435], [-9.66, 3.098, 13.435], [-8.372, 0.372, 13.435], [-12.236, 1.611, 13.435], [-10.948, -1.115, 13.435], [-0.644, 4.834, 11.317], [-17.388, -1.363, 11.317], [-16.1, 2.851, 11.317], [-3.22, 3.346, 11.317], [-1.932, 0.62, 11.317], [-5.796, 1.859, 11.317], [-4.508, -0.868, 11.317], [-9.66, 3.098, 11.317], [-8.372, 0.372, 11.317], [-7.084, 4.586, 11.317], [-12.236, 1.611, 11.317], [-10.948, -1.115, 11.317], [-14.812, 0.124, 11.317], [-13.524, 4.338, 11.317], [-15.456, -1.983, 11.373], [-14.168, 2.231, 11.373], [-12.88, -0.496, 11.373], [0.0, 0.0, 11.373], [-16.744, 0.744, 11.373], [-2.576, 5.453, 11.373], [-1.288, 2.727, 11.373], [-6.44, -0.248, 11.373], [-5.152, 3.966, 11.373], [-3.864, 1.239, 11.373], [-9.016, -1.735, 11.373], [-7.728, 2.479, 11.373], [-11.592, 3.718, 11.373], [-10.304, 0.992, 11.373], [0.0, 6.941, 9.256], [-16.744, 0.744, 9.256], [-15.456, -1.983, 9.256], [-2.576, 5.453, 9.256], [-1.288, 2.727, 9.256], [-5.152, 3.966, 9.256], [-3.864, 1.239, 9.256], [-9.016, 5.205, 9.256], [-7.728, 2.479, 9.256], [-6.44, -0.248, 9.256], [-11.592, 3.718, 9.256], [-10.304, 0.992, 9.256], [-14.168, 2.231, 9.256], [-12.88, -0.496, 9.256], [-14.812, 0.124, 9.219], [-13.524, -2.603, 9.219], [-12.236, 1.611, 9.219], [-17.388, -1.363, 9.219], [-16.1, 2.851, 9.219], [-1.932, 0.62, 9.219], [-0.644, 4.834, 9.219], [-5.796, 1.859, 9.219], [-4.508, -0.868, 9.219], [-3.22, 3.346, 9.219], [-8.372, 0.372, 9.219], [-7.084, 4.586, 9.219], [-10.948, -1.115, 9.219], [-9.66, 3.098, 9.219], [-17.388, -1.363, 7.244], [-16.1, 2.851, 7.244], [-14.812, 0.124, 7.244], [-1.932, 0.62, 7.244], [-0.644, 4.834, 7.244], [-4.508, -0.868, 7.244], [-3.22, 3.346, 7.244], [-8.372, 0.372, 7.244], [-7.084, 4.586, 7.244], [-5.796, 1.859, 7.244], [-10.948, -1.115, 7.244], [-9.66, 3.098, 7.244], [-13.524, -2.603, 7.244], [-12.236, 1.611, 7.244], [-14.168, 2.231, 7.065], [-12.88, -0.496, 7.065], [-11.592, 3.718, 7.065], [-16.744, 0.744, 7.065], [-15.456, -1.983, 7.065], [-1.288, 2.727, 7.065], [0.0, 0.0, 7.065], [-5.152, 3.966, 7.065], [-3.864, 1.239, 7.065], [-2.576, 5.453, 7.065], [-7.728, 2.479, 7.065], [-6.44, -0.248, 7.065], [-10.304, 0.992, 7.065], [-9.016, -1.735, 7.065]]}}], "notes_on_the_results": {"notes": ["in the slab's own method the sheet's conduction edge lies at −0.27 eV from the Fermi level, so with 0.1 eV of smearing electrons enter that band and hold the Fermi level there; the electron barrier uses HSE06's edge with its spin–orbit shift, which lies at +0.15 eV from that one", "some of the sheet's atoms lie about a bond's length from the contact's, so mixed states may lie in its gap"]}, "run_times": ["starting structure from the learned potential PET-MAD, 2 runs (176 to 204 atoms): 65 to 68 s each on 16 vCPUs (AMD EPYC).", "r²SCAN+rVV10 relaxation in our DFT code, 2 runs (176 to 204 atoms): 526 to 1,149 s each on 60 vCPUs (AMD EPYC).", "r²SCAN+rVV10 single point in our DFT code, 2 runs (176 to 204 atoms): 289 to 373 s each on 60 vCPUs (AMD EPYC).", "r²SCAN+rVV10 single points on the whole and its two parts in our DFT code, 2 runs (176 to 204 atoms): 462 to 735 s each on 60 vCPUs (AMD EPYC)."]}